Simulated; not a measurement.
{"material": "anatase TiO₂ with 1 Pb for Ti and 2 F for O in 16 formula units, in the lowest arrangement found, stress-free", "wanted": "its permittivity, soft modes and gap, as a capacitor's dielectric", "series": ["anatase TiO₂ with 1 M for Ti and 2 F for O in 16 formula units, in the lowest arrangement found, stress-free: M changes", "anatase TiO₂ with 1 Pb for Ti in 16 formula units, made neutral, in the lowest arrangement found, stress-free: what makes it neutral changes", "anatase TiO₂ with n times 1 Pb for Ti and 2 F for O, in the lowest arrangement found, stress-free: the share changes"], "method": "Plane-wave PAW DFT in VASP 6.6.1 (a patched build, r10), at 0 K and without spin, in a neutral periodic cell, Ti₁₅PbO₃₀F₂. It has a cutoff of 600 eV, mostly the GW potentials, a correction for Pulay stress, and 4 k-points, moved a quarter of a step off Γ. The learned potential PET-MAD relaxed all 104 distinct arrangements of the added and missing atoms. It then searched for distortions from 222 shaken starts, and PBEsol relaxed its lowest minimum. The arrangements had two searches, of which the second and longer favoured symmetric ones, and replaced the first only if PBEsol put it 3 meV per formula unit lower. Each functional relaxed the atoms and the lattice itself, and went on downhill wherever a vibration at Γ was unstable, alone or with a strain, whose stiffness was taken from the learned potential. So only distortions with this cell's period were tried. Force constants are by central differences: along all 141 directions in PBEsol, and along the soft and polar ones (21 in r²SCAN+rVV10 and 22 in the LDA) in the others, with PBEsol's between the rest. Optical permittivities and Born charges are by perturbation theory, which VASP doesn't have for meta-GGAs. So each permittivity that is labelled r²SCAN+rVV10 has that functional's structure and forces, but PBEsol's optical part and Born charges on that structure. For fields of 1 MV/cm, the atoms are relaxed at fixed strain under the field's forces on their zero-field Born charges, with the symmetry that the field leaves. Gaps are on a finer mesh through Γ. A hybrid's is for the r²SCAN+rVV10 structure, as PBEsol's gap there plus the hybrid's change from it on a coarse mesh. The dielectric-dependent hybrid is PBE0 with its share of exact exchange set to 1 over PBEsol's mean optical permittivity there.", "definitions": "Permittivities are relative and at fixed strain, for one domain with classical ions at 0 K, and have no part from moving walls, hopping defects or carriers. a, b and c are the conventional axes of the ideal anatase structure, as this cell deforms them. Where it shears them, values along a, b and c are along the three perpendicular directions that lie nearest to them. A mean is a third of the trace. A numerical range is for every force constant being 0.1 eV/Å² stiffer or softer, and a permittivity is given as over a value where a direction that carries a dipole is too flat to resolve. The permittivity between two fields is the change in electric displacement over the change in field, each applied to the relaxed cell. An axis's soft mode is the lowest transverse vibration that gives at least a tenth of the ions' permittivity along it, or else the one that gives most. Where several give about a tenth, a slight change in the forces can change which that is. A negative frequency is an imaginary one. A polar distortion is one that allows a polarisation which the ions on their ideal sites wouldn't, and may be only a dopant's off-centring. Shifts are from the nearest ideal sites, less the anions' mean shift. Their polarisation has no part from the electrons, and includes that of the atoms that move around a dopant or vacancy, which isn't ferroelectricity. Space groups hold within 0.012 Å, and coordinations are Hoppe's effective ones. A cell's framework is the bonds of the cations on Ti's sites, up to 1.3 times each one's mean length. The cell counts as its phase while it keeps most of the ideal framework's bonds, gains few others, and keeps roughly its shape, so it may be tilted, distorted, or rebuilt around a dopant.", "known_errors": ["Against measurements, where the first method is judged by marks that were set beforehand. In these checks alone, a cell with any polar distortion counts as having a 1/ε of 0, since none of the measured crystals is ferroelectric.", "1/ε of rutile, anatase, SnO₂ and GeO₂ at room temperature, in r²SCAN+rVV10, PBEsol and the LDA: 7 values are off by a mean 27%, 31% and 21%, or with signs −23%, −31% and −19% (mark 20%). That misses.", "1/ε of rutile, titanates and BaZrO₃ under 50 K, in r²SCAN+rVV10, PBEsol and the LDA: 6 values are off by a mean 32%, 49% and 31%, or with signs −27%, −49% and −2.7% (mark 20%). That misses.", "1/ε between undoped oxides or their axes, in r²SCAN+rVV10, PBEsol and the LDA: 20 changes are off by 23%, 24% and 26% of their mean size (mark 50%); the sign is right in 20, 20 and 20 of 20 (mark 80%). That passes. Scored again afterwards, with each polar cell's own permittivity: 20 changes are off by 24%, 26% and 26% of their mean size; the sign is right in 20, 19 and 20 of 20.", "1/ε with doping or alloying, in rutile, perovskites and MgO, where Al in rutile has only a sign, in r²SCAN+rVV10, PBEsol and the LDA: 7 changes are off by 132%, 122% and 136% of their mean size (mark 50%); the sign is right in 8, 5 and 7 of 10 (mark 80%). That misses. Scored again afterwards, with each polar cell's own permittivity: 7 changes are off by 62%, 72% and 63% of their mean size; the sign is right in 8, 6 and 7 of 10.", "SrTiO₃'s permittivity between ±1 MV/cm at room temperature, from a fit that is probably extrapolated, and which of two directions in rutile a field lowers more, in r²SCAN+rVV10, PBEsol and the LDA: 1 value is off by 39%, 54% and 17%, or with signs 39%, 54% and 17% (mark 30%); the sign is right in 1, 1 and 1 of 1 (mark 100%). That misses.", "Undoped oxides' soft modes at room temperature, in r²SCAN+rVV10, PBEsol and the LDA: 11 values are off by a mean 17%, 27% and 15%, or with signs −14%, −27% and −9% (mark 15%). That misses.", "Undoped oxides' lattice constants at room temperature, in r²SCAN+rVV10, PBEsol and the LDA: 12 values are off by a mean 0.2%, 0.3% and 1.2%, or with signs −0.2%, −0.3% and −1.2% (mark 0.5%). That passes.", "Undoped oxides' optical permittivity, which for the first method is PBEsol's on its structure, in r²SCAN+rVV10, PBEsol and the LDA: 7 values are off by a mean 15%, 16% and 15%, or with signs 15%, 16% and 15% (mark 10%). That misses.", "Undoped oxides' gaps, mostly optical ones, in HSE06, the dielectric-dependent hybrid, r²SCAN+rVV10, PBEsol and the LDA: 18 values are off by a mean 8%, 6%, 29%, 42% and 40%, or with signs −2.6%, 3.0%, −29%, −42% and −40% (mark 10%); 11 changes are off by 38%, 20%, 38%, 48% and 43% of their mean size (mark 50%); the sign is right in 10, 11, 10, 9 and 10 of 11 (mark 80%). That passes.", "A ferroelectric cell's permittivity is that of one frozen domain. So a dopant or strain that makes it more polar can lower it here, and yet raise it at room temperature, by bringing the Curie point nearer. No such permittivity has a check against measurements.", "A finer k-mesh moved a soft mode's force constant by up to 0.1 eV/Å² in rutile, anatase and SrTiO₃, which is about 3% of a permittivity of 100, and 30% of one of 1,000. Equivalent axes can differ by as much. Four cases were repeated whole on finer meshes, which moved their gaps by under 1%.", "In the first 63 repeats in Quantum ESPRESSO, with other potentials, PBEsol's 1/ε differed by a median 3%. Soft crystals differed more: KTaO₃'s permittivity was about 330 here and 2,500 there, and BaO's 109 and 75.", "A doped cell is one arrangement, and not an average over them. So the arrangement, and the cell's shape, can decide the sign of a change, and of a trend with the share.", "The learned potential slightly favours polar forms. Of the first 135 cells that were searched again from another seed, two ended lower, by 1 and 4 meV per formula unit. "], "static_permittivity_along_a_b_c": {"r²SCAN+rVV10": [49.8, 49.8, 26.6], "PBEsol": [54.0, 54.0, 28.2], "LDA": [44.7, 44.7, 26.0]}, "mean_static_permittivity": {"r²SCAN+rVV10": 42.1, "PBEsol": 45.4, "LDA": 38.5}, "optical_permittivity_along_a_b_c": {"PBEsol on the r²SCAN+rVV10 structure": [6.33, 6.33, 6.08], "PBEsol": [6.32, 6.32, 6.09], "LDA": [6.36, 6.36, 6.12]}, "along b (the most polarisable axis in PBEsol)": {"static_permittivity's_numerical_range": {"r²SCAN+rVV10": [48.7, 51.4], "PBEsol": [52.8, 55.5], "LDA": [43.9, 45.9]}, "permittivity_between_fields_of_±1_MV_per_cm": {"r²SCAN+rVV10": 49.3, "PBEsol": 53.4, "LDA": 44.5}, "polarisation_gained_in_each_field_uC_per_cm2": {"r²SCAN+rVV10": [4.28, 4.28], "PBEsol": [4.64, 4.64], "LDA": [3.85, 3.85]}, "energy_stored_in_each_field_J_per_cm3": {"r²SCAN+rVV10": [2.13, 2.13], "PBEsol": [2.31, 2.31], "LDA": [1.92, 1.92]}}, "soft_mode_along_a_b_c_per_cm": {"r²SCAN+rVV10": [240, 240, 308], "PBEsol": [231, 231, 296], "LDA": [239, 239, 264]}, "its_share_of_the_ions'_permittivity": {"r²SCAN+rVV10": [0.22, 0.22, 0.43], "PBEsol": [0.29, 0.29, 0.42], "LDA": [0.16, 0.16, 0.14]}, "the_cell's_lowest_and_highest_optical_vibration_per_cm": {"PBEsol": [49, 827]}, "gap_eV": {"r²SCAN+rVV10": 2.07, "PBEsol": 1.75, "LDA": 1.66, "HSE06": 2.94, "dielectric-dependent hybrid": 2.99}, "dielectric-dependent_hybrid's_share_of_exact_exchange": 0.16, "space_group": {"r²SCAN+rVV10": "P-4m2", "PBEsol": "P-4m2", "LDA": "P-4m2"}, "a_b_c_A": {"r²SCAN+rVV10": [3.778, 3.778, 10.045], "PBEsol": [3.776, 3.776, 10.054], "LDA": [3.746, 3.746, 9.968]}, "angles_deg": {"r²SCAN+rVV10": [90.0, 90.0, 90.0], "PBEsol": [90.0, 90.0, 90.0], "LDA": [90.0, 90.0, 90.0]}, "volume_per_formula_unit_A3": {"r²SCAN+rVV10": 35.85, "PBEsol": 35.84, "LDA": 34.97}, "mean_polar_shift_of_Ti_along_a_b_c_A": {"r²SCAN+rVV10": [0.0, 0.0, 0.0], "PBEsol": [0.0, 0.0, 0.0], "LDA": [0.0, 0.0, 0.0]}, "what_explains_them_in_r²SCAN+rVV10": {"by_element": {"Ti": {"mean_bond_A": 1.936, "shortest_bond_A": 1.809, "coordination": 5.8, "largest_shift_A": 0.23, "mean_PBEsol_born_charge_along_a_b_c_e": [6.32, 6.32, 5.65]}, "Pb": {"mean_bond_A": 2.433, "shortest_bond_A": 2.433, "coordination": 6.0, "largest_shift_A": 0.0, "mean_PBEsol_born_charge_along_a_b_c_e": [3.18, 3.18, 3.85]}, "O": {"largest_shift_A": 0.59, "mean_PBEsol_born_charge_along_a_b_c_e": [-3.12, -3.12, -2.89]}, "F": {"largest_shift_A": 0.85, "mean_PBEsol_born_charge_along_a_b_c_e": [-2.29, -2.29, -0.93]}}, "framework's_bonds": {"ideal": 96, "lost": 2, "new": 0}, "valence_edge": {"over_the_mean_potential_at_the_oxygen_cores_eV": 122.86, "elements'_shares": {"O": 0.61, "Pb": 0.28, "Ti": 0.1}}, "conduction_edge": {"over_the_mean_potential_at_the_oxygen_cores_eV": 124.92, "elements'_shares": {"Ti": 0.98}}}, "changes": {"from": "anatase TiO₂, stress-free", "1000 over the mean static permittivity": {"r²SCAN+rVV10": 2.8, "PBEsol": 2.7, "LDA": 3.6, "methods_agree_on_the_sign": "yes"}, "the permittivity between fields of ±1 MV/cm along the most polarisable axis": {"r²SCAN+rVV10": -8.0, "PBEsol": -9.2, "LDA": -8.6, "methods_agree_on_the_sign": "yes"}, "the gap, in eV": {"r²SCAN+rVV10": -0.48, "PBEsol": -0.39, "LDA": -0.45, "HSE06": -0.75, "dielectric-dependent hybrid": -0.51, "methods_agree_on_the_sign": "yes"}}, "r²SCAN+rVV10_structure": {"cell_A": [[7.557, 0.0, -0.001], [0.0, 7.557, 0.0], [0.001, -0.001, 10.045]], "fractional_positions": {"Ti": "0.0000 0.0042 0.9950; 0.2458 0.2500 0.5050; 0.0000 0.2500 0.2500; 0.2472 0.0028 0.7500; 0.0000 0.4958 0.9950; 0.2582 0.7500 0.5223; 0.0000 0.7500 0.2359; 0.2472 0.4972 0.7500; 0.5000 0.9918 0.9777; 0.7542 0.2500 0.5050; 0.5000 0.2500 0.2641; 0.7528 0.0028 0.7500; 0.5000 0.5082 0.9777; 0.7418 0.7500 0.5223; 0.7528 0.4972 0.7500", "Pb": "0.5000 0.7500 0.2500", "O": "0.0000 0.0038 0.1960; 0.2476 0.2500 0.7059; 0.0000 0.2500 0.4567; 0.2473 0.0025 0.9483; 0.2475 0.0027 0.5517; 0.0000 0.2500 0.0433; 0.2462 0.2500 0.3040; 0.0000 0.0024 0.7941; 0.0000 0.4962 0.1960; 0.2527 0.7500 0.7163; 0.2473 0.4975 0.9483; 0.2475 0.4973 0.5517; 0.0000 0.7500 0.0411; 0.1990 0.7500 0.3361; 0.0000 0.4976 0.7941; 0.5000 0.0510 0.1639; 0.7524 0.2500 0.7059; 0.5000 0.2500 0.4589; 0.7527 0.0025 0.9483; 0.7525 0.0027 0.5517; 0.7538 0.2500 0.3040; 0.5000 0.9973 0.7837; 0.5000 0.4490 0.1639; 0.7473 0.7500 0.7163; 0.5000 0.7500 0.4922; 0.7527 0.4975 0.9483; 0.7525 0.4973 0.5517; 0.5000 0.7500 0.0078; 0.8010 0.7500 0.3361; 0.5000 0.5027 0.7837", "F": "0.0000 0.7500 0.5425; 0.5000 0.2500 0.9575"}}, "run_times": ["a search with the learned potential PET-MAD (48 atoms): 520 s on 16 vCPUs (AMD EPYC).", "a search with the learned potential PET-MAD (48 atoms): 532 s on 32 vCPUs (AMD EPYC).", "PBEsol relaxation in VASP, 2 runs (48 atoms): 244 to 592 s each on 32 vCPUs (AMD EPYC, Intel Xeon).", "PBEsol forces on displaced atoms in VASP, 2 runs (48 atoms): 1,871 to 2,416 s each on 32 vCPUs (AMD EPYC, Intel Xeon).", "r²SCAN+rVV10 relaxation in VASP (48 atoms): 1,518 s on 32 vCPUs (AMD EPYC).", "PBEsol permittivity and Born charges by perturbation theory in VASP, 2 runs (48 atoms): 2,221 to 2,467 s each on 32 vCPUs (AMD EPYC, Intel Xeon).", "r²SCAN+rVV10 forces on displaced atoms in VASP, 2 runs (48 atoms): 1,662 to 1,738 s each on 32 vCPUs (AMD EPYC).", "r²SCAN+rVV10 relaxation under constant forces in VASP (48 atoms): 1,694 s on 32 vCPUs (AMD EPYC).", "r²SCAN+rVV10 levels on a fine mesh in VASP (48 atoms): 1,674 s on 32 vCPUs (Intel Xeon).", "PBEsol relaxation under constant forces in VASP (48 atoms): 325 s on 32 vCPUs (Intel Xeon).", "PBEsol levels on a fine mesh in VASP, 2 runs (48 atoms): 827 to 1,067 s each on 32 vCPUs (AMD EPYC).", "LDA relaxation in VASP (48 atoms): 515 s on 32 vCPUs (Intel Xeon).", "LDA forces on displaced atoms in VASP, 2 runs (48 atoms): 288 to 1,325 s each on 32 vCPUs (AMD EPYC).", "LDA permittivity and Born charges by perturbation theory in VASP (48 atoms): 3,780 s on 32 vCPUs (AMD EPYC).", "LDA relaxation under constant forces in VASP (48 atoms): 282 s on 32 vCPUs (AMD EPYC).", "LDA levels on a fine mesh in VASP (48 atoms): 845 s on 32 vCPUs (AMD EPYC).", "HSE06 single point in VASP (48 atoms): 1,700 s on 32 vCPUs (Intel Xeon).", "dielectric-dependent hybrid single point in VASP (48 atoms): 1,159 s on 32 vCPUs (Intel Xeon)."]}